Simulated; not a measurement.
{"formula": "Sr3Mg7Zn2", "space_group": "R-3m", "property": "Bader charges", "method": {"name": "r²SCAN, with Bader's analysis of the density", "program": "our DFT code", "known_error": "In our tests on over 100 crystals, our DFT code's and VASP's mean charges of an element differed by 0.01 e in the median, and by about 0.3 e at most, in perchlorates, where our DFT code's match a calculation with all the electrons."}, "notes": ["Sites are numbered by element in the order of the structure's list, and are given only where an element's atoms differ by 0.05 e or more.", "A Bader charge is not an oxidation state: in a salt it's usually smaller, and in an alloy it also counts how the atoms share the space.", "Our own script averages the atoms' charges, and gives any maximum of the density on a bond between two like atoms of a non-metal or metalloid to those atoms.", "Electrons between the atoms, as in an electride, count as an atom's unless the density has a maximum there."], "structure": {"cell": {"a": 6.324, "c": 28.702}, "sites": [["Sr", "3a", 0, 0, 0], ["Sr", "6c", 0, 0, 0.1439], ["Mg", "3b", 0, 0, 0.5], ["Mg", "18h", 0.1662, 0.8338, 0.2585], ["Zn", "6c", 0, 0, 0.3336]], "relaxed_in": "r²SCAN", "starting_structure": "a calculated one from the Alexandria database"}, "values": {"mean_charges_e": {"Sr": 1.22, "Mg": 0.25, "Zn": -2.71}, "charges_of_unlike_sites_e": {"Sr1": 1.31, "Sr2": 1.17, "Mg1": -0.53, "Mg2": 0.38}, "mean_basin_volumes_Å3": {"Sr": 24.0, "Mg": 23.5, "Zn": 47.5}}, "ground_state": {"method": "r²SCAN", "program": "our DFT code", "energy_above_hull_meV_per_atom": 23, "magnetic_order": "none"}, "run_times": {"this_property": ["Our DFT code, r²SCAN single point with Bader charges (12 atoms, 256 k-points): 29 s on 4 vCPUs (AMD EPYC)."]}}